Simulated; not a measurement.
{"formula": "Cs2PoO3", "space_group": "P321", "property": "relaxed structure and formation energy", "method": {"name": "r²SCAN+rVV10", "program": "our DFT code", "known_error": "On compounds with a large volume per atom in our tests, it missed measured formation enthalpies by 0.06 eV per atom and volumes by 1.7% on average."}, "notes": ["A learned potential took the relaxation's first steps, and DFT finished it. No distortion of lower symmetry was looked for, except any that an order of spins or orbitals brings, so the crystal may be unstable against one.", "The values with spin–orbit coupling rest on a further run, with no atom moved. All the others leave it out. In our tests on six compounds, our DFT code and VASP differed by 0.01 eV per atom on average in the coupling's effect on the formation energy.", "The hull is built from a list of measured and predicted phases of these elements, in the same method. Most of those were relaxed by a learned potential and then loosely by DFT, which in a few left the potential's cell as it was.", "Without spin–orbit coupling, which lowers free atoms of Tl, Pb, Bi and Po, the cohesive energy is too high.", "The density takes Po's mass number as 209.", "A label such as Cs1 counts that element's sites, in the structure's order.", "The formation energy is relative to bcc Cs, simple cubic Po and O₂ molecules.", "Nearly all the compounds of Po from which the hull is built are copies of like elements' compounds, so a missing competing phase is likelier than usual.", "Polonium has no stable isotope, so this crystal is radioactive."], "caution": "Some of these results are doubtful; see the notes after them.", "values": {"formation_energy_eV_per_atom": -1.471, "energy_above_hull_meV_per_atom": 0, "cohesive_energy_eV_per_atom": 3.56, "band_gap_eV": 3.57, "gap_is_direct": false, "least_direct_gap_eV": 3.74, "density_g_per_cm3": 5.58, "volume_Å3_per_atom": 25.92, "magnetic_order": "none", "formation_energy_with_spin_orbit_eV_per_atom": -1.39, "band_gap_with_spin_orbit_eV": 3.51, "least_direct_gap_with_spin_orbit_eV": 3.62, "dimensions_of_bonding": 3, "is_polar": false, "nearest_neighbours_Å": {"Po–O": 1.97, "Cs–O": 3.01}, "neighbours": {"Cs1": "6 O at 3.01 Å", "Cs2": "6 O at 3.08 Å", "Cs3": "6 O (3 at 3.03 and 3 at 3.28 Å)", "Po": "3 O at 1.97 Å [PoO₃, with angles of 99°]", "O": "1 Po at 1.97 Å and 4 Cs at 3.01 to 3.28 Å"}, "shortest_distances_of_other_pairs_Å": {"Cs–Po": 3.73, "Cs–Cs": 3.89}, "lowest_mixture_of_other_formulas": [{"formula": "Cs4PoO4", "space_group": "P-1", "share_of_atoms": 0.5, "formation_energy_eV_per_atom": -1.444, "structure_is_by_analogy": true}, {"formula": "Cs2Po2O5", "space_group": "Pbca", "share_of_atoms": 0.5, "formation_energy_eV_per_atom": -1.4, "structure_is_by_analogy": true}], "energy_above_that_mixture_meV_per_atom": -49}, "structure": {"cell": {"a": 6.795, "c": 7.779}, "sites": [["Cs", "1a", 0, 0, 0], ["Cs", "1b", 0, 0, 0.5], ["Cs", "2d", "1/3", "2/3", 0.1156], ["Po", "2d", "1/3", "2/3", 0.6367], ["O", "6g", 0.1121, 0.3875, 0.757]], "relaxed_in": "r²SCAN+rVV10", "before_relaxation": {"source": "a guess, made by putting other elements into another crystal's structure, with its cell estimated from like compounds, by learned potentials and a fit to DFT's volumes", "space_group": "P321", "cell": {"a": 6.846, "c": 8.03}, "sites": [["Cs", "1a", 0, 0, 0], ["Cs", "1b", 0, 0, 0.5], ["Cs", "2d", "1/3", "2/3", 0.1256], ["Po", "2d", "1/3", "2/3", 0.6493], ["O", "6g", 0.1211, 0.3826, 0.7647]]}}, "notes_on_the_results": {"notes": ["Another structure of this formula, one built by analogy with a form of K₂TeO₃, in space group P-3, lies 2 meV per atom below the crystal, which counts as a tie, and has nearly the same volume.", "The relaxed crystal is itself among the listed phases, one built by analogy with a form of Cs₂TeO₃.", "No moments survive from a start with parallel spins.", "The band gap is indirect, from A to K. The least direct gap lies at a point near k = (0.33, 0.33, 0.13). Here k is in the reciprocal axes of the conventional cell.", "Spin–orbit coupling narrows the gap in r²SCAN+rVV10 little, if at all. In our tests on such compounds of Pb, Bi or Po, that gap was typically 20 to 30% narrower than HSE06's, which may itself be too wide."]}, "run_times": {"relaxation_and_ground_state": ["The learned potential PET-MAD, first guess at the structure, which DFT may not use (12 atoms): 11 s on 4 vCPUs (Intel Xeon).", "Our DFT code, r²SCAN+rVV10 single point, 3 runs (12 atoms): from 19 s (18 k-points) to 50 s (36 k-points, spin-polarised) on 4 vCPUs (AMD EPYC), summing to 1.7 min.", "Our DFT code, r²SCAN+rVV10 relaxation (12 atoms, 36 k-points, 9 steps): 2.7 min on 4 vCPUs (AMD EPYC).", "Our DFT code, r²SCAN+rVV10 single point with band energies (12 atoms, 36 k-points, bands at 40 k-points): 14 s on 16 vCPUs (AMD EPYC).", "Our DFT code, r²SCAN+rVV10 single point with band energies, 2 runs (12 atoms, 36 k-points): 26 s (bands at 7 k-points) and 37 s (bands at 20 k-points) on 4 vCPUs (AMD EPYC).", "Our DFT code, r²SCAN+rVV10+SOC single point with band energies (12 atoms, 18 k-points, bands at 11 k-points): 34 s on 16 vCPUs (AMD EPYC).", "Together these used 35 vCPU-minutes."]}}